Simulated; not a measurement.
{"formula": "LaCuGa", "space_group": "P-6m2", "property": "orbital make-up of the electronic states", "method": {"name": "r²SCAN, with Löwdin's projections of the states", "program": "our DFT code", "known_error": "In our tests on 61 crystals, our DFT code and VASP agreed within 0.05 eV on a centre and 1 point on a share nine times in ten, but another choice of orbitals often changes a share by 10 to 60% of itself, and typically moves a centre by 0.1 eV, or by 0.3 for an early metal's d and 0.7 for a metal's p."}, "notes": ["Our DFT code projects the states on free atoms' orbitals, made orthogonal by Löwdin's method, and our own script averages over energy, so counts and shares are approximate.", "A shell's centre is the mean energy of the middle 80% of its filled states, over all its element's atoms, and its marks are the means around their 10% and 90% points. Its count includes its share of the bonds, so a formally empty shell has one too.", "Energies are from the Fermi level, and states are counted down to −12 eV, or −17 for La 5d, Ga 4s and Ga 4p. A shell may have gaps between its marks, so its centre is a mean and needn't be a level. Weight in a distant band can pull a mark far out, and the centre too.", "Densities of states are of both spins, and are converged to about 5%, except beside narrow peaks and in dips. Those at the Fermi level are averaged over about 0.1 eV, so beside a steep edge they take in its tail.", "The rest of the states lies in shells that aren't named, such as most elements' outer s, or in no orbital, as between the atoms. Most metals' empty p shells aren't projected on, so their neighbours' counts and shares take in part of that weight.", "The d shell of La is wide enough to take in part of the neighbours' states, so its weight in the filled states and at the Fermi level can be too high.", "The f shell of La is empty in the free atom, so its count is mixed in from other states, and its weight in the filled states and at the Fermi level depends much on the projection."], "values": {"filled_shells": {"La 5d": {"electrons_per_atom": 2.1, "centre_eV": -2.31, "lower_mark_eV": -6.1, "upper_mark_eV": -0.3}, "La 4f": {"electrons_per_atom": 0.2, "centre_eV": -1.42, "lower_mark_eV": -4.0, "upper_mark_eV": -0.2}, "Cu 3d": {"electrons_per_atom": 9.7, "centre_eV": -3.15, "lower_mark_eV": -3.5, "upper_mark_eV": -2.7}, "Ga 4s": {"electrons_per_atom": 1.2, "centre_eV": -6.17, "lower_mark_eV": -7.1, "upper_mark_eV": -2.5}, "Ga 4p": {"electrons_per_atom": 2.4, "centre_eV": -1.75, "lower_mark_eV": -4.0, "upper_mark_eV": -0.3}}, "states_at_the_fermi_level_per_eV_per_atom": 0.52, "mean_states_per_eV_per_atom_in_ranges_from_the_fermi_level": {"−1.5 to 0 eV": 0.66, "−0.3 to 0 eV": 0.5, "0 to 0.3 eV": 0.96, "0 to 1.5 eV": 0.66}, "shares_at_the_fermi_level_percent": {"La 5d": 48, "Ga 4p": 32, "Cu 3d": 5, "La 4f": 5, "Ga 4s": 1, "the rest": 9}, "states_at_the_fermi_level_per_eV_per_atom_of_its_element": {"La 5d": 0.74, "La 4f": 0.077, "Cu 3d": 0.084, "Ga 4s": 0.014, "Ga 4p": 0.5}}, "structure": {"cell": {"a": 4.464, "c": 7.682}, "sites": [["La", "1a", 0, 0, 0], ["La", "1b", 0, 0, 0.5], ["Cu", "2h", "1/3", "2/3", 0.247], ["Ga", "2i", "2/3", "1/3", 0.259]], "relaxed_in": "r²SCAN", "starting_structure": "a calculated one from the Alexandria database"}, "ground_state": {"method": "r²SCAN", "program": "our DFT code", "energy_above_hull_meV_per_atom": 20, "magnetic_order": "none"}, "notes_on_the_results": {"notes": ["Within 1.5 eV of the Fermi level the density of states, per eV and atom and averaged over about 0.1 eV, is highest (1.04) at +0.20 eV. It stays above half of that from +0.03 to +1.28 eV. Within 1.5 eV of the Fermi level it is lowest (0.19) at the upper end of that range."]}, "run_times": {"this_property": ["Our DFT code, r²SCAN single point with density of states (6 atoms, 405 k-points, 2,601-point k-mesh for the density of states): 70 s on 4 vCPUs (Intel Xeon)."]}}